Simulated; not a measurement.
{"material": "amorphous SiO₂/largely crystalline HfO₂ with an oxide layer of 50% Ce and 50% Li", "family": "dipole layers between amorphous silica and largely crystalline hafnia", "design": {"dopant": "Li", "codopant": "Ce", "share": 50}, "added_cations_1e14_per_cm2": {"Ce": 3.63, "Li": 3.63}, "method": "Learned potentials made this structure. NEP89 quenched the two films, and PET-MAD relaxed them, and then, with every mass set to 25 u, melted the middle of the stack at 5000 K, held it at 3200 K for 4.5 ps, cooled it to 1400 K in 9 ps and then to 100 K, and relaxed it. r²SCAN at 500 eV (PAW, Γ point, dipole correction) then relaxed it for up to 12 steps, towards 0.12 eV/Å. Atoms tagged 0 stayed where the potentials put them, and those tagged 2 moved as one body. The undoped stacks' and crystalline oxides' values were calculated beforehand in the DFT code, with the same PAW files. A threshold shift is the vacuum step of a blank, which is the same stack with a layer of HfO₂, less this stack's.", "check_against_measurements": "This method missed its check: for six elements, differences between mean shifts were 0.32 V off, where 0.25 was allowed and predicting no change gives 0.44. That supports a large change's direction, and not its size. The other quantities are unchecked. No measured shift was compared for Ce. No measured shift was compared for Li.", "limits": "There is no silicon channel, gate metal or fixed charge, and the layer was put at the interface by hand. The potentials have no explicit long-range electrostatics. PET-MAD's energies favour large dipoles more than r²SCAN's do, so it probably exaggerates differences between layers. The slab's free faces can set its gap. The melt's height is fixed by an assumed volume for each oxide, which the added thickness mostly repeats.", "note": "This is one small glass. Its step scatters from glass to glass by 0.6 to 1.2 V, depending on the layer, so only the mean of many is a prediction. A state's shares are as the DFT code divides it among the atoms, and another division would give other shares.", "zero_of_the_shifts": "The blank only adds HfO₂ to HfO₂, which should shift nothing, yet its vacuum step lies 0.26 ± 0.05 V from that of the stack with no layer, for an unknown cause. So the zero of these shifts is unsure by about that much, and those from the blank were mostly more negative than the measured ones.", "threshold_shift_of_all_cells_V": {"mean": -0.729, "standard_error": 0.064, "cells": 121, "mean_from_the_stack_with_no_layer": -0.467}, "r2SCAN": {"vacuum_step_hafnia_less_silica_eV": -2.842, "slab_gap_eV": 1.229, "highest_filled_state_shares": {"O": 0.94, "Si": 0.04, "Hf": 0.0, "Li": 0.0, "Ce": 0.02}, "lowest_empty_state_shares": {"O": 0.04, "Si": 0.0, "Hf": 0.0, "Li": 0.0, "Ce": 0.95}, "threshold_shift_V": 1.414, "largest_force_left_eV_per_angstrom": 0.057, "dopants": {"Ce": {"effective_coordination_number": 5.16, "oxygen_bond_angstrom": 2.24, "share_of_its_oxygens_on_Si": 0.59, "share_of_its_oxygens_on_Hf": 0.41}, "Li": {"effective_coordination_number": 2.94, "oxygen_bond_angstrom": 2.02, "share_of_its_oxygens_on_Si": 0.64, "share_of_its_oxygens_on_Hf": 0.55}}, "Si_O_Si_bridges": 38, "oxygens_on_one_Si": 20, "O_O_bonds": 0}, "structure_from_the_learned_potentials": {"cell_angstrom": [10.5, 10.5, 29.0], "elements": "O Si Si Si O O O Si O O O Si Si O Si O Si Si Si O Si O O Si O O O Si Si O O O O O Si O O Si O O Si O O O O Si O O Si O O O O Si O Si O O O Si Si O O Si O O O O O O O O O O O O O O O Hf O O O Hf O O O Hf O O Hf O Hf O O O O Hf O O O Hf O O Hf O O Hf Hf Hf O O O Hf O Hf O O O O O Hf Hf Hf Hf O O O Hf Hf O O Hf O O O Hf Hf Hf O Hf O O O Li O O O Li O Ce O O Li Ce Li Ce O O Ce O O", "tags": "001111000001101110010001101001100011101001111100110101001111100011011110122121111112121212212111211222211221211221212212121221111222122211212221111111111111111111", "positions_angstrom": [[3.377, 3.662, 6.114], [4.443, 4.417, 7.097], [7.373, 6.841, 9.093], [3.249, 5.198, 14.767], [5.065, 10.356, 15.874], [0.507, 8.184, 12.64], [4.053, 10.207, 8.562], [3.452, 9.07, 7.559], [10.32, 10.194, 5.927], [0.429, 7.787, 7.21], [9.6, 4.135, 7.425], [4.428, 8.616, 12.161], [5.016, 0.102, 9.815], [0.727, 4.237, 5.47], [6.441, 3.327, 12.26], [4.872, 1.704, 9.818], [1.447, 7.409, 11.547], [1.226, 7.245, 8.559], [0.24, 4.218, 8.544], [5.757, 2.161, 13.111], [5.361, 7.169, 7.042], [0.87, 9.965, 8.382], [9.397, 2.346, 5.436], [4.257, 8.958, 15.421], [0.904, 1.292, 10.112], [4.699, 8.564, 6.655], [7.44, 6.159, 10.533], [9.644, 3.925, 5.838], [10.428, 0.563, 9.057], [2.9, 8.144, 11.81], [9.113, 0.095, 9.798], [4.219, 6.012, 6.975], [7.773, 5.666, 8.069], [6.551, 6.678, 6.05], [1.554, 2.083, 11.348], [5.357, 3.848, 11.107], [9.912, 3.811, 9.847], [0.819, 9.331, 6.882], [2.081, 6.264, 14.515], [2.749, 7.837, 8.397], [1.814, 3.294, 6.316], [9.363, 5.118, 12.182], [2.715, 3.748, 14.219], [2.162, 1.134, 12.504], [7.934, 3.002, 11.57], [6.082, 5.612, 14.413], [6.019, 4.172, 6.705], [0.948, 5.666, 8.655], [7.946, 9.519, 10.034], [6.555, 10.189, 9.546], [9.992, 1.498, 7.804], [3.422, 1.826, 17.644], [1.41, 1.772, 5.906], [4.28, 3.182, 10.06], [2.364, 9.515, 6.431], [7.235, 5.285, 6.56], [5.637, 7.622, 11.986], [4.583, 9.97, 11.244], [0.845, 7.75, 10.064], [9.389, 3.718, 11.374], [10.132, 5.472, 16.364], [4.112, 3.984, 8.622], [5.928, 7.349, 8.57], [10.37, 1.303, 6.222], [6.818, 4.575, 13.332], [2.812, 3.031, 10.828], [1.483, 3.366, 7.914], [8.278, 8.205, 9.103], [4.256, 9.119, 13.756], [0.28, 2.958, 11.993], [1.525, 5.829, 11.801], [8.346, 4.826, 5.443], [1.593, 1.453, 19.859], [3.349, 5.357, 21.746], [10.348, 0.106, 21.743], [10.255, 9.391, 17.622], [6.848, 7.885, 21.556], [8.758, 3.895, 19.535], [3.214, 7.053, 17.86], [3.239, 8.119, 19.497], [6.375, 4.545, 18.632], [5.081, 1.781, 19.799], [6.589, 9.794, 18.418], [10.349, 3.883, 23.132], [1.489, 9.179, 19.468], [8.597, 2.59, 23.503], [8.846, 4.565, 16.767], [1.598, 1.22, 22.026], [3.536, 5.019, 16.376], [5.098, 7.842, 23.511], [3.349, 3.882, 23.129], [4.55, 5.669, 13.943], [5.1, 1.219, 22.026], [10.213, 0.138, 13.895], [1.586, 6.647, 19.833], [9.702, 3.187, 14.567], [3.347, 2.631, 21.542], [8.537, 0.168, 18.008], [3.762, 4.605, 18.802], [1.602, 5.03, 23.563], [3.348, 0.104, 21.74], [8.598, 6.475, 22.043], [1.598, 2.589, 23.497], [6.871, 1.747, 17.79], [2.041, 5.427, 18.04], [8.599, 10.286, 23.56], [10.349, 5.359, 21.75], [6.954, 8.151, 19.478], [10.347, 9.139, 23.138], [9.927, 1.456, 15.365], [4.912, 7.644, 16.073], [5.098, 2.588, 23.498], [10.341, 2.635, 21.545], [8.149, 5.44, 18.378], [5.099, 5.029, 23.561], [10.356, 8.032, 19.257], [10.339, 7.886, 21.557], [8.596, 7.843, 23.518], [7.982, 9.093, 11.583], [6.847, 2.633, 21.543], [6.992, 6.933, 14.263], [8.598, 1.223, 22.028], [6.937, 2.791, 19.444], [5.101, 6.471, 22.04], [6.85, 3.882, 23.131], [8.73, 9.193, 19.568], [5.114, 7.163, 19.811], [10.282, 6.437, 17.761], [5.157, 0.585, 17.733], [3.348, 9.138, 23.135], [6.85, 5.358, 21.748], [1.6, 10.285, 23.557], [10.345, 2.597, 19.432], [5.097, 10.285, 23.558], [1.596, 7.843, 23.51], [8.6, 5.031, 23.564], [5.079, 6.024, 17.398], [3.213, 2.788, 19.407], [6.849, 9.137, 23.137], [1.355, 3.877, 19.172], [1.599, 6.472, 22.04], [6.849, 0.105, 21.743], [3.346, 7.883, 21.555], [1.405, 1.112, 15.722], [3.757, 2.464, 13.095], [6.96, 7.002, 17.85], [0.98, 4.578, 16.496], [8.366, 0.444, 16.061], [6.048, 0.736, 14.264], [9.865, 6.119, 14.948], [1.512, 9.812, 13.688], [2.665, 9.226, 15.781], [8.558, 1.386, 19.856], [2.396, 2.815, 15.881], [1.7, 10.492, 17.564], [8.133, 4.097, 15.034], [0.65, 4.92, 13.554], [6.181, 5.076, 15.933], [8.599, 6.717, 19.916], [7.808, 7.127, 12.352], [10.14, 1.594, 17.705], [3.848, 9.776, 18.54]]}, "structure_after_r2SCAN": {"cell_angstrom": [10.5, 10.5, 29.0], "elements": "O Si Si Si O O O Si O O O Si Si O Si O Si Si Si O Si O O Si O O O Si Si O O O O O Si O O Si O O Si O O O O Si O O Si O O O O Si O Si O O O Si Si O O Si O O O O O O O O O O O O O O O Hf O O O Hf O O O Hf O O Hf O Hf O O O O Hf O O O Hf O O Hf O O Hf Hf Hf O O O Hf O Hf O O O O O Hf Hf Hf Hf O O O Hf Hf O O Hf O O O Hf Hf Hf O Hf O O O Li O O O Li O Ce O O Li Ce Li Ce O O Ce O O", "tags": "001111000001101110010001101001100011101001111100110101001111100011011110122121111112121212212111211222211221211221212212121221111222122211212221111111111111111111", "positions_angstrom": [[3.377, 3.662, 6.114], [4.443, 4.417, 7.097], [7.28, 6.726, 9.181], [3.19, 5.459, 14.677], [4.943, 10.644, 15.792], [0.404, 8.209, 12.554], [4.053, 10.207, 8.562], [3.452, 9.07, 7.559], [10.32, 10.194, 5.927], [0.429, 7.787, 7.21], [9.6, 4.135, 7.425], [4.359, 8.792, 12.11], [5.032, 0.164, 9.763], [0.727, 4.237, 5.47], [6.446, 3.444, 12.31], [4.943, 1.767, 9.744], [1.416, 7.512, 11.473], [1.226, 7.245, 8.559], [0.24, 4.218, 8.544], [5.832, 2.298, 13.239], [5.361, 7.169, 7.042], [0.87, 9.965, 8.382], [9.397, 2.346, 5.436], [4.134, 9.251, 15.345], [0.857, 1.297, 10.157], [4.699, 8.564, 6.655], [7.198, 5.98, 10.588], [9.644, 3.925, 5.838], [10.428, 0.563, 9.057], [2.792, 8.382, 11.762], [9.119, 0.022, 9.763], [4.219, 6.012, 6.975], [7.773, 5.666, 8.069], [6.551, 6.678, 6.05], [1.537, 2.138, 11.347], [5.304, 3.855, 11.173], [9.883, 3.801, 9.827], [0.819, 9.331, 6.882], [2.046, 6.547, 14.401], [2.749, 7.837, 8.397], [1.814, 3.294, 6.316], [9.387, 5.251, 12.064], [2.664, 3.997, 14.158], [2.13, 1.211, 12.536], [7.934, 3.111, 11.624], [6.038, 5.841, 14.367], [6.019, 4.172, 6.705], [0.948, 5.666, 8.655], [7.898, 9.554, 10.123], [6.551, 10.186, 9.495], [9.992, 1.498, 7.804], [3.248, 2.169, 17.525], [1.41, 1.772, 5.906], [4.289, 3.203, 10.054], [2.364, 9.515, 6.431], [7.235, 5.285, 6.56], [5.528, 7.761, 11.908], [4.556, 10.14, 11.218], [0.78, 7.811, 10.014], [9.39, 3.797, 11.358], [9.998, 5.822, 16.207], [4.112, 3.984, 8.622], [5.928, 7.349, 8.57], [10.37, 1.303, 6.222], [6.786, 4.745, 13.344], [2.813, 3.023, 10.793], [1.483, 3.366, 7.914], [8.206, 8.058, 9.49], [4.123, 9.296, 13.691], [0.301, 3.069, 11.981], [1.616, 5.944, 11.712], [8.346, 4.826, 5.443], [1.395, 1.792, 19.728], [3.152, 5.729, 21.612], [10.151, 0.478, 21.609], [10.069, 9.725, 17.458], [6.65, 8.257, 21.422], [8.584, 4.237, 19.36], [3.023, 7.391, 17.739], [3.051, 8.461, 19.36], [6.204, 4.91, 18.563], [4.894, 2.126, 19.681], [6.395, 10.15, 18.317], [10.152, 4.255, 22.997], [1.297, 9.52, 19.326], [8.4, 2.962, 23.369], [8.714, 4.912, 16.605], [1.401, 1.592, 21.891], [3.415, 5.311, 16.301], [4.9, 8.214, 23.377], [3.152, 4.254, 22.994], [4.514, 5.886, 13.876], [4.903, 1.591, 21.891], [10.18, 0.268, 13.837], [1.388, 6.999, 19.711], [9.62, 3.378, 14.435], [3.15, 3.003, 21.408], [8.333, 0.502, 17.845], [3.57, 4.944, 18.736], [1.405, 5.402, 23.428], [3.151, 0.476, 21.606], [8.401, 6.847, 21.909], [1.4, 2.961, 23.362], [6.68, 2.099, 17.655], [1.87, 5.758, 17.915], [8.402, 10.658, 23.425], [10.152, 5.731, 21.616], [6.777, 8.494, 19.339], [10.15, 9.511, 23.004], [9.795, 1.652, 15.2], [4.774, 7.946, 16.01], [4.901, 2.96, 23.363], [10.144, 3.007, 21.41], [7.975, 5.781, 18.2], [4.902, 5.401, 23.427], [10.166, 8.376, 19.092], [10.142, 8.258, 21.422], [8.399, 8.215, 23.384], [7.862, 9.328, 11.714], [6.65, 3.005, 21.409], [6.947, 7.144, 14.176], [8.401, 1.594, 21.894], [6.755, 3.14, 19.311], [4.904, 6.843, 21.905], [6.653, 4.254, 22.997], [8.549, 9.542, 19.409], [4.926, 7.514, 19.682], [10.118, 6.8, 17.591], [4.97, 0.933, 17.618], [3.151, 9.51, 23.0], [6.653, 5.73, 21.614], [1.402, 10.657, 23.422], [10.145, 2.927, 19.281], [4.9, 10.656, 23.423], [1.399, 8.215, 23.376], [8.403, 5.403, 23.429], [4.914, 6.341, 17.318], [3.017, 3.124, 19.282], [6.652, 9.509, 23.003], [1.156, 4.2, 19.019], [1.402, 6.844, 21.905], [6.652, 0.476, 21.609], [3.149, 8.254, 21.42], [1.259, 1.468, 15.705], [3.811, 2.574, 13.107], [6.8, 7.359, 17.728], [0.844, 4.933, 16.357], [8.119, 0.759, 15.877], [6.414, 0.978, 14.489], [9.768, 6.394, 14.755], [1.447, 9.834, 13.568], [2.542, 9.544, 15.695], [8.359, 1.73, 19.73], [2.303, 3.094, 15.808], [1.53, 10.838, 17.454], [8.133, 4.369, 14.836], [0.626, 5.137, 13.456], [6.064, 5.38, 15.918], [8.419, 7.057, 19.771], [7.736, 7.252, 12.22], [9.913, 1.9, 17.571], [3.658, 10.123, 18.424]]}, "run_times": ["melt and quench of 2 cells with the learned potential PET-MAD, 64 runs (162 atoms): 2,129 to 5,358 s each on 4 vCPUs (AMD EPYC, Intel Xeon).", "r²SCAN relaxation, 128 runs (162 atoms): 332 to 5,263 s each on 16 vCPUs (AMD EPYC, Intel Xeon).", "HSE06 single point, 4 runs (162 atoms): 456 to 1,578 s each on 16 vCPUs (AMD EPYC, Intel Xeon)."]}